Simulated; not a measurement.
{"formula": "Ba2CePaS6", "space_group": "P2_1/c", "property": "refractive index and optical absorption", "method": {"name": "r²SCAN+rVV10 by independent particles, moved to HSE06's gap, without excitons, local fields, phonons or spin–orbit coupling", "program": "dft", "known_error": "In our test on PbTe, whose gap spin–orbit coupling nearly closes, this method falsely made it a solar cell of 28% efficiency."}, "notes": ["Spin–orbit coupling, which is left out, splits a partly filled f shell, and may change the gap and this spectrum markedly.", "The onsets share the error of HSE06's gap. We have no test on such magnets, and in our tests on 44 magnetic insulators of 3d metals HSE06 missed the measured gap by 0.7 eV on average.", "Coordinates of k are in the reciprocal axes of the conventional cell.", "The remaining notes are on the crystal's structure and ground state.", "Few compounds of Pa have been made, so a missing competing phase is likelier than usual.", "r²SCAN leaves the 4f electron of trivalent Ce at the Fermi level, which can make an insulator a metal. A partly filled 4f shell has several states in r²SCAN, and a calculation can end in one that is up to 0.1 eV per atom above the lowest.", "The ground state's two gaps alone don't show whether spin–orbit coupling has inverted the bands.", "Beside the open 4f shell of trivalent Ce, Eu or Yb, the gap in r²SCAN+rVV10 usually opens at the 4f levels, and was 4 to 8 times too narrow in our tests on five oxides.", "With spin–orbit coupling a gap in r²SCAN+rVV10 is usually too narrow, unless the bands are inverted, so it needn't be nearer the real one than the gap without.", "r²SCAN+rVV10 can choose the wrong magnetic order, or give one to a crystal that really has none."], "caution": "Some of these results are doubtful; see the notes after them.", "structure": {"cell": {"a": 7.24, "b": 7.593, "c": 12.701, "beta": 124.72}, "sites": [["Ba", "4e", 0.2691, 0.0671, 0.7496], ["Ce", "2a", 0, 0, 0], ["Pa", "2d", 0.5, 0, 0.5], ["S", "4e", 0.1609, 0.0279, 0.2586], ["S", "4e", 0.2548, 0.6908, 0.0494], ["S", "4e", 0.3651, 0.2089, 0.0526]], "relaxed_in": "r²SCAN+rVV10", "starting_structure": "a calculated one from the Alexandria database"}, "values": {"refractive_index_at_long_wavelengths": 2.16, "electronic_permittivity": 4.65, "refractive_index_at_589_nm": 2.22, "refractive_index_at_589_nm_by_polarisation": {"nearly perpendicular to the bc plane": 2.22, "at 4° from c": 2.22, "along b": 2.23}, "birefringence_at_long_wavelengths": 0.012, "birefringence_at_589_nm": 0.013, "abbe_number": 23, "onset_of_direct_absorption_at_1_per_μm_eV": 3.06, "onset_above_band_gap_eV": 0.13, "onset_of_direct_absorption_at_10_per_μm_eV": 5.09, "direct_absorption_at_589_nm_per_μm": 0, "efficiency_of_an_ideal_solar_cell_0.5_μm_thick_by_direct_absorption_percent": 3.0}, "ground_state": {"method": "r²SCAN+rVV10", "program": "dft", "energy_above_hull_meV_per_atom": 0, "magnetic_order": "ferromagnetic", "kind_of_order_is_decided_in_this_method": false}, "notes_on_the_results": {"notes": ["Spin–orbit coupling takes much of r²SCAN+rVV10's gap, so this spectrum, which lacks it, may be far from the real one.", "Every transition is moved up by 2.55 eV, which makes the least direct gap 2.93 eV, as in HSE06. That is also its band gap, to within 0.02 eV.", "The transition across r²SCAN+rVV10's least direct gap, at the zone-boundary point k = (0.5, 0, 0), is forbidden or nearly so: its Kane energy 2|p|²/m is under 0.01 eV. The first transition at that point whose mean Kane energy is 1 eV or more lies 2.18 eV higher.", "Some polarisation reaches 1 per μm at 2.96 eV, and at 3.11 eV all of them do, a spread of 0.15 eV. The first polarisation lies along b and the last along b, 0° apart. In between, the strongest absorption falls back to 0.21 per μm, at 3.01 eV.", "Up to 10 eV, the mean ε₂, smoothed by 0.1 eV, has peaks of 0.23 at 3.2 eV, 6.3 at 5.5 eV and 7.5 at 7.9 eV.", "Sunlight (AM1.5G) offers 2.3 mA/cm² above the band gap of 2.92 eV, of which a film 500 nm thick on a mirror, with no reflection at its front, absorbs 1.3. With only the radiative loss of a perfect absorber with that gap, a film's efficiency would be 3.0%. That is as uncertain as the absorption near the edge.", "The shift exceeds the gap that it corrects, so the strength of the absorption near the edge is uncertain. Where that absorption is strong, the index is uncertain too, even at long wavelengths. In a magnet one shift for all transitions is crude, and those within an ion's own shell, which colour many such crystals, are missing. With Pa, spin–orbit coupling could lower the edge by anything from almost nothing to about 1.2 eV, and no value from this spectrum is corrected for that. If p, d or f levels of Pa form a band edge, spin–orbit coupling mixes them, which can brighten a weak or forbidden transition, though not one that parity forbids, and can shrink the spread between polarisations. r²SCAN+rVV10 misplaces the f levels of Ce and Pa, so the transitions from or to them are unreliable.", "The remaining notes are on the crystal's structure and ground state.", "The magnetic order is undecided, since the lowest states are too close to rank with confidence. The spins lie 7.2 Å or more apart and hardly couple, so they would be paramagnetic at all but the lowest temperatures."]}, "run_times": {"this_property": ["HSE06 single point with band energies (20 atoms, 18 k-points, bands at 7 k-points, spin-polarised): 17 min on 32 vCPUs (Intel Xeon).", "r²SCAN+rVV10 single point with independent-particle optics, 2 runs (20 atoms, 72 k-points, spin-polarised): 1.7 min (1 k-point for the optics, 94 empty bands) and 31 min (170 empty bands, k·p interpolation between the k-points) on 16 vCPUs (AMD EPYC).", "Together these used 18 vCPU-hours."]}}